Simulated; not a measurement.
{"material": "TiN(001) on WSi₂(110) (molybdenum disilicide structure)", "family": "metal films on silicides and a germanide", "design": {"metal": "TiN(001)", "substrate": "WSi2(110)"}, "interface": "TiN(001) on WSi₂(110) (molybdenum disilicide structure)", "metal_structure": "rock salt", "model": "A clean film on a clean face, at 0 K. It is strained to a common cell with at least six of its atoms to a layer, and never to a smaller one or a multiple of that, even where the two lattices match, so it usually meets the face at many different sites. The work of adhesion is the work to part them, or twice the metal's surface energy if that is less. The contact angle follows from it by the Young–Dupré equation.", "method": "r²SCAN+rVV10 with PAW at 450 eV, in the DFT code. The learned potential PET-MAD searched for the face's reconstruction and the film's placing, and DFT relaxed the lowest that it found, with the ceramic's lower half held and the film's outer layers rigid. There is no dipole correction. Each material's crystal and surface energy, and an insulator's band edges, were calculated once beforehand, and aren't among this design's timed runs.", "check_against_measurements": {"summary": "No measurement of wetting was found for these crystals, so the values are unchecked. On insulating oxides and halides, the same method's changes were 0.73 J/m² off, against 0.84 for predicting none.", "properties": {}}, "known_limit": "The work to part is the strained film's, while the metal's surface energy is the unstrained one. The contact angle, the cap on the work of adhesion and any interface energy therefore mix the two, and may be biased where the strain changes the film's area by over 5%, as it does in this cell. The size of that bias wasn't calculated.", "warnings": ["The film is perfectly ordered, and none of its elements is let gather at a face. Its contact angle is only formal."], "work_of_adhesion_J_per_m2": 2.19, "work_to_part_J_per_m2": 2.19, "work_to_part_before_sides_relax_J_per_m2": 3.2, "work_to_part_by_PET_MAD_J_per_m2": 1.5, "given_back_as_sides_relax_J_per_m2": {"film": 0.51, "ceramic": 0.5}, "contact_angle_degrees": 77, "metal_surface_energy_J_per_m2": 1.78, "ceramic_surface_energy_mean_of_both_faces_J_per_m2": 2.69, "first_layer_above_highest_ceramic_atom_angstrom": 1.95, "first_layer_to_nearest_ceramic_atom": {"N–W": {"least_angstrom": 2.13, "mean_angstrom": 3.07, "film_atoms": 9, "film_atoms_near_the_least": 3, "near_means_within_angstrom": 0.35}, "N–Si": {"least_angstrom": 1.95, "mean_angstrom": 2.72, "film_atoms": 9, "film_atoms_near_the_least": 2, "near_means_within_angstrom": 0.35}, "Ti–W": {"least_angstrom": 2.69, "mean_angstrom": 2.98, "film_atoms": 9, "film_atoms_near_the_least": 4, "near_means_within_angstrom": 0.35}, "Ti–Si": {"least_angstrom": 2.52, "mean_angstrom": 2.7, "film_atoms": 9, "film_atoms_near_the_least": 7, "near_means_within_angstrom": 0.35}}, "in_the_top_angstrom_of_a_cell_of_the_bare_face": "2 Si and 1 W", "area_angstrom2": 88.3, "film_principal_strains": [0.0674, 0.0303], "angle_as_laid_between_film_shortest_in_plane_bond_and_face_shortest_repeat_degrees": 0.0, "k_mesh": [6, 2, 1], "crystals": ["WSi₂ is indexed in I4/mmm, with a = 3.205 Å, c = 7.796 Å, as DFT relaxed it. It started from the Crystallography Open Database's entry 1532195, which PET-MAD relaxed first."], "structure_relaxed_by_PET_MAD": {"cell_angstrom": [[4.509, 0.0, 0.0], [2.133, 19.594, 0.0], [0.0, 0.0, 26.604]], "elements": ["W", "W", "W", "W", "W", "Si", "Si", "Si", "Si", "Si", "Si", "Si", "Si", "Si", "Si", "W", "W", "W", "W", "W", "Si", "Si", "Si", "Si", "Si", "Si", "Si", "Si", "Si", "Si", "W", "W", "W", "W", "W", "Si", "Si", "Si", "Si", "Si", "Si", "Si", "Si", "Si", "Si", "W", "W", "W", "W", "W", "Si", "Si", "Si", "Si", "Si", "Si", "Si", "Si", "Si", "Si", "Ti", "Ti", "Ti", "Ti", "Ti", "Ti", "Ti", "Ti", "Ti", "N", "N", "N", "N", "N", "N", "N", "N", "N", "Ti", "Ti", "Ti", "Ti", "Ti", "Ti", "Ti", "Ti", "Ti", "N", "N", "N", "N", "N", "N", "N", "N", "N", "Ti", "Ti", "Ti", "Ti", "Ti", "Ti", "Ti", "Ti", "Ti", "N", "N", "N", "N", "N", "N", "N", "N", "N", "Ti", "Ti", "Ti", "Ti", "Ti", "Ti", "Ti", "Ti", "Ti", "N", "N", "N", "N", "N", "N", "N", "N", "N"], "positions_angstrom": [[5.551, 13.714, 5.678], [3.272, 17.633, 5.678], [3.37, 1.958, 5.678], [1.091, 5.877, 5.678], [3.321, 9.796, 5.678], [3.324, 15.041, 5.501], [5.554, 18.96, 5.501], [1.142, 3.285, 5.501], [3.372, 7.204, 5.501], [5.602, 11.122, 5.501], [3.269, 12.388, 5.5], [5.499, 16.307, 5.5], [1.088, 0.632, 5.5], [3.318, 4.55, 5.5], [1.039, 8.469, 5.5], [2.181, 11.756, 7.82], [4.412, 15.675, 7.82], [0.0, 0.0, 7.82], [2.23, 3.919, 7.82], [4.46, 7.838, 7.82], [4.438, 13.068, 7.82], [2.159, 16.987, 7.82], [2.256, 1.312, 7.82], [4.486, 5.231, 7.82], [2.208, 9.15, 7.82], [2.155, 14.363, 7.82], [4.386, 18.282, 7.82], [4.483, 2.607, 7.82], [2.204, 6.526, 7.82], [4.434, 10.444, 7.82], [5.569, 13.684, 10.072], [3.255, 17.662, 10.036], [3.363, 1.958, 10.09], [1.105, 5.858, 10.036], [3.309, 9.827, 10.066], [3.303, 15.034, 10.026], [5.508, 18.927, 10.18], [1.132, 3.304, 10.078], [3.344, 7.146, 10.036], [5.58, 11.118, 10.112], [3.299, 12.401, 10.125], [5.533, 16.362, 10.026], [1.087, 0.617, 10.084], [3.36, 4.586, 10.17], [1.065, 8.472, 10.026], [2.169, 11.751, 12.522], [4.455, 15.697, 12.157], [2.123, 19.675, 12.498], [2.196, 3.859, 12.459], [4.447, 7.823, 12.176], [4.45, 13.163, 12.36], [2.191, 17.015, 12.259], [2.225, 1.247, 12.192], [4.467, 5.332, 12.944], [2.185, 9.067, 12.211], [2.204, 14.44, 12.238], [4.354, 18.148, 12.956], [4.474, 2.691, 12.182], [2.17, 6.486, 12.271], [4.425, 10.382, 12.3], [6.698, 9.46, 14.836], [8.922, 7.397, 14.904], [6.674, 5.298, 14.914], [6.43, 13.937, 14.833], [8.876, 11.681, 14.763], [6.597, 18.103, 14.919], [8.75, 16.003, 14.856], [6.554, 22.612, 14.752], [8.851, 20.372, 14.763], [6.688, 7.352, 14.981], [4.409, 5.233, 14.846], [8.822, 22.698, 14.7], [6.622, 11.704, 14.716], [8.907, 9.532, 14.926], [6.56, 16.039, 14.974], [8.824, 13.85, 14.935], [6.598, 20.29, 14.71], [8.857, 18.173, 14.857], [8.9, 9.546, 16.934], [6.659, 7.371, 16.97], [4.413, 5.152, 16.935], [8.834, 13.85, 16.931], [6.614, 11.7, 16.854], [8.837, 18.239, 16.936], [6.57, 16.021, 16.964], [8.815, 22.578, 16.836], [6.575, 20.418, 16.833], [6.649, 9.536, 16.892], [8.921, 7.355, 16.932], [6.669, 5.165, 16.924], [6.575, 13.858, 16.894], [8.871, 11.694, 16.871], [6.584, 18.227, 16.924], [8.831, 16.039, 16.923], [6.561, 22.578, 16.829], [8.835, 20.413, 16.833], [6.636, 9.52, 18.992], [8.904, 7.343, 18.992], [6.663, 5.166, 18.992], [6.609, 13.874, 18.992], [8.877, 11.697, 18.992], [6.582, 18.229, 18.992], [8.85, 16.052, 18.992], [6.555, 22.583, 18.992], [8.823, 20.406, 18.992], [6.65, 7.343, 18.992], [4.409, 5.166, 18.992], [8.81, 22.583, 18.992], [6.623, 11.697, 18.992], [8.891, 9.52, 18.992], [6.596, 16.052, 18.992], [8.864, 13.874, 18.992], [6.569, 20.406, 18.992], [8.837, 18.229, 18.992], [8.891, 9.52, 21.104], [6.65, 7.343, 21.104], [4.409, 5.166, 21.104], [8.864, 13.874, 21.104], [6.623, 11.697, 21.104], [8.837, 18.229, 21.104], [6.596, 16.052, 21.104], [8.81, 22.583, 21.104], [6.569, 20.406, 21.104], [6.636, 9.52, 21.104], [8.904, 7.343, 21.104], [6.663, 5.166, 21.104], [6.609, 13.874, 21.104], [8.877, 11.697, 21.104], [6.582, 18.229, 21.104], [8.85, 16.052, 21.104], [6.555, 22.583, 21.104], [8.823, 20.406, 21.104]]}, "structure_relaxed_by_DFT": {"cell_angstrom": [[4.509, 0.0, 0.0], [2.133, 19.594, 0.0], [0.0, 0.0, 26.604]], "elements": ["W", "W", "W", "W", "W", "Si", "Si", "Si", "Si", "Si", "Si", "Si", "Si", "Si", "Si", "W", "W", "W", "W", "W", "Si", "Si", "Si", "Si", "Si", "Si", "Si", "Si", "Si", "Si", "W", "W", "W", "W", "W", "Si", "Si", "Si", "Si", "Si", "Si", "Si", "Si", "Si", "Si", "W", "W", "W", "W", "W", "Si", "Si", "Si", "Si", "Si", "Si", "Si", "Si", "Si", "Si", "Ti", "Ti", "Ti", "Ti", "Ti", "Ti", "Ti", "Ti", "Ti", "N", "N", "N", "N", "N", "N", "N", "N", "N", "Ti", "Ti", "Ti", "Ti", "Ti", "Ti", "Ti", "Ti", "Ti", "N", "N", "N", "N", "N", "N", "N", "N", "N", "Ti", "Ti", "Ti", "Ti", "Ti", "Ti", "Ti", "Ti", "Ti", "N", "N", "N", "N", "N", "N", "N", "N", "N", "Ti", "Ti", "Ti", "Ti", "Ti", "Ti", "Ti", "Ti", "Ti", "N", "N", "N", "N", "N", "N", "N", "N", "N"], "positions_angstrom": [[5.551, 13.714, 5.678], [3.272, 17.633, 5.678], [3.37, 1.958, 5.678], [1.091, 5.877, 5.678], [3.321, 9.796, 5.678], [3.324, 15.041, 5.501], [5.554, 18.96, 5.501], [1.142, 3.285, 5.501], [3.372, 7.204, 5.501], [5.602, 11.122, 5.501], [3.269, 12.388, 5.5], [5.499, 16.307, 5.5], [1.088, 0.632, 5.5], [3.318, 4.55, 5.5], [1.039, 8.469, 5.5], [2.181, 11.756, 7.82], [4.412, 15.675, 7.82], [0.0, 0.0, 7.82], [2.23, 3.919, 7.82], [4.46, 7.838, 7.82], [4.438, 13.068, 7.82], [2.159, 16.987, 7.82], [2.256, 1.312, 7.82], [4.486, 5.231, 7.82], [2.208, 9.15, 7.82], [2.155, 14.363, 7.82], [4.386, 18.282, 7.82], [4.483, 2.607, 7.82], [2.204, 6.526, 7.82], [4.434, 10.444, 7.82], [5.571, 13.672, 10.089], [3.258, 17.663, 10.054], [3.368, 1.956, 10.113], [1.103, 5.844, 10.05], [3.3, 9.832, 10.09], [3.289, 15.017, 10.029], [5.518, 18.931, 10.16], [1.12, 3.296, 10.113], [3.332, 7.134, 10.038], [5.567, 11.112, 10.15], [3.305, 12.394, 10.152], [5.54, 16.371, 10.034], [1.107, 0.617, 10.117], [3.352, 4.575, 10.154], [1.072, 8.485, 10.03], [2.176, 11.744, 12.58], [4.44, 15.698, 12.112], [2.149, 19.628, 12.493], [2.204, 3.876, 12.472], [4.435, 7.798, 12.121], [4.441, 13.187, 12.414], [2.186, 16.987, 12.297], [2.241, 1.298, 12.251], [4.467, 5.357, 12.838], [2.178, 9.035, 12.262], [2.188, 14.456, 12.274], [4.395, 18.122, 12.844], [4.49, 2.616, 12.244], [2.171, 6.505, 12.3], [4.431, 10.32, 12.39], [6.736, 9.506, 14.837], [9.021, 7.465, 14.807], [6.696, 5.389, 14.892], [6.606, 13.925, 14.842], [8.928, 11.718, 14.637], [6.653, 18.043, 14.891], [8.795, 15.962, 14.786], [6.582, 22.891, 14.666], [8.895, 20.154, 14.656], [6.699, 7.444, 14.919], [4.432, 5.34, 14.786], [8.843, 22.829, 14.689], [6.672, 11.721, 14.714], [8.995, 9.581, 14.89], [6.664, 15.988, 14.922], [8.838, 13.857, 14.893], [6.64, 20.2, 14.688], [8.916, 18.097, 14.791], [8.95, 9.618, 16.888], [6.727, 7.419, 16.919], [4.45, 5.189, 16.897], [8.896, 13.814, 16.891], [6.67, 11.713, 16.817], [8.893, 18.247, 16.894], [6.596, 16.015, 16.916], [8.847, 22.584, 16.726], [6.627, 20.436, 16.716], [6.706, 9.569, 16.856], [8.948, 7.403, 16.872], [6.708, 5.208, 16.876], [6.631, 13.861, 16.86], [8.924, 11.715, 16.824], [6.632, 18.225, 16.875], [8.912, 16.03, 16.872], [6.602, 22.603, 16.754], [8.875, 20.421, 16.753], [6.682, 9.536, 18.937], [8.95, 7.359, 18.937], [6.709, 5.182, 18.937], [6.655, 13.891, 18.937], [8.923, 11.714, 18.937], [6.628, 18.245, 18.937], [8.896, 16.068, 18.937], [6.601, 22.599, 18.937], [8.869, 20.422, 18.937], [6.695, 7.359, 18.937], [4.454, 5.182, 18.937], [8.855, 22.599, 18.937], [6.668, 11.714, 18.937], [8.936, 9.536, 18.937], [6.641, 16.068, 18.937], [8.909, 13.891, 18.937], [6.614, 20.422, 18.937], [8.882, 18.245, 18.937], [8.936, 9.536, 21.05], [6.695, 7.359, 21.05], [4.454, 5.182, 21.05], [8.909, 13.891, 21.05], [6.668, 11.714, 21.05], [8.882, 18.245, 21.05], [6.641, 16.068, 21.05], [8.855, 22.599, 21.05], [6.614, 20.422, 21.05], [6.682, 9.536, 21.05], [8.95, 7.359, 21.05], [6.709, 5.182, 21.05], [6.655, 13.891, 21.05], [8.923, 11.714, 21.05], [6.628, 18.245, 21.05], [8.896, 16.068, 21.05], [6.601, 22.599, 21.05], [8.869, 20.422, 21.05]]}, "notes_on_the_results": {"warnings": ["The ceramic's top, from which the height is taken, is at its highest Si, and 0.44 Å above the bare face's. Of the atoms in its outer 1 Å, 2 of 10 Si have risen by 0.43 to 0.44 Å, 3 of 5 W have risen by 0.24 to 0.35 Å, 6 of 10 Si have sunk by 0.11 to 0.16 Å and 2 of 5 W have sunk by 0.11 to 0.12 Å. The rest have kept their heights within 0.1 Å."]}, "run_times": ["search of a film's placings with PET-MAD (132 atoms): 158 s on 16 vCPUs (AMD EPYC).", "r²SCAN+rVV10 relaxation of a slab, 5 runs (60 to 132 atoms): 66 to 986 s each on 16 vCPUs (AMD EPYC, Intel Xeon)."]}